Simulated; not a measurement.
{"formula": "Y6IrBi2", "space_group": "P-62m", "property": "magnetic moments under pressure", "method": {"name": "r²SCAN+rVV10, from cells of slightly less and more volume with the shape and atoms relaxed, at 0 K", "program": "dft", "known_error": "In our tests of r²SCAN on three strongly magnetic metals, the net moment's fall with pressure was within 12% of the measured one in two of them, but three times too small in YFe₂, and in 29 crystals whose d ln m/d ln V was 1 or more, another meta-GGA found no magnetic order in half, and typically differed by a factor of two in the rest."}, "notes": ["The values leave out spin–orbit coupling.", "The remaining notes are on the crystal's structure and ground state.", "r²SCAN+rVV10 can give a metal moments that are too large, or that the real one lacks, and can choose the wrong order."], "structure": {"cell": {"a": 8.343, "c": 4.17}, "sites": [["Y", "3f", 0.3947, 0, 0], ["Y", "3g", 0.7623, 0, 0.5], ["Ir", "1a", 0, 0, 0], ["Bi", "2d", "1/3", "2/3", 0.5]], "relaxed_in": "r²SCAN+rVV10", "starting_structure": "a calculated one from the Alexandria database"}, "values": {"log_moment_slope_with_log_volume": 0.09, "hydrostatic_bulk_modulus_GPa": 66.7}, "ground_state": {"method": "r²SCAN+rVV10", "program": "dft", "energy_above_hull_meV_per_atom": 18, "magnetic_order": "ferromagnetic"}, "notes_on_the_results": {"notes": ["With 2% less and more volume (steps of 0.02 in ln V), and the shape and atoms relaxed, in the same magnetic order, the pressure changes by +1.39 and −1.28 GPa, which is a bulk modulus of 66.7 GPa. Each 1% of volume changes a by 0.32% and c by 0.36%.", "The integral of the spin density's size, which is 0.44 μB per atom, changes by −0.28% when squeezed and by +0.10% when stretched, so d ln m/d ln V is 0.09. The net moment changes by −0.012 and +0.008 μB per formula unit."]}, "run_times": {"this_property": ["r²SCAN+rVV10 relaxation in a fixed cell, 5 runs (9 atoms, 432 k-points, spin-polarised): from 26 s (1 step) to 44 s (3 steps) on 16 vCPUs (AMD EPYC), summing to 3.0 min."]}}